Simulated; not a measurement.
{"formula": "LiZnF4", "space_group": "P2_1/c", "property": "Bader charges", "method": {"name": "r²SCAN, with Bader's analysis of the density", "program": "our DFT code", "known_error": "In our tests on over 100 crystals, our DFT code's and VASP's mean charges of an element differed by 0.01 e in the median, and by about 0.3 e at most, in perchlorates, where our DFT code's match a calculation with all the electrons."}, "notes": ["A Bader charge is not an oxidation state: in a salt it's usually smaller, and in an alloy it also counts how the atoms share the space.", "Our own script averages the atoms' charges, and gives any maximum of the density on a bond between two like atoms of a non-metal or metalloid to those atoms.", "The remaining notes are on the crystal's structure and ground state.", "r²SCAN can choose the wrong magnetic order, or give one to a crystal that really has none."], "caution": "The crystal's structure or ground state is in some doubt; see the notes after the results.", "structure": {"cell": {"a": 5.377, "b": 4.589, "c": 5.633, "beta": 113.21}, "sites": [["Li", "2a", 0, 0, 0], ["Zn", "2d", 0.5, 0, 0.5], ["F", "4e", 0.1654, 0.1806, 0.3528], ["F", "4e", 0.3528, 0.7136, 0.6448]], "relaxed_in": "r²SCAN", "starting_structure": "a calculated one from the Alexandria database"}, "values": {"mean_charges_e": {"Li": 0.92, "Zn": 1.74, "F": -0.67}, "mean_basin_volumes_Å3": {"Li": 3.0, "Zn": 7.4, "F": 13.4}}, "ground_state": {"method": "r²SCAN", "program": "our DFT code", "energy_above_hull_meV_per_atom": 24, "magnetic_order": "ferromagnetic"}, "notes_on_the_results": {"notes": ["The remaining notes are on the crystal's structure and ground state.", "In r²SCAN, a gap as narrow as this crystal's is often half the real one, or less."]}, "run_times": {"this_property": ["Our DFT code, r²SCAN single point with Bader charges (12 atoms, 288 k-points, spin-polarised): 11 s on 16 vCPUs (AMD EPYC)."]}}